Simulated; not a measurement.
{"formula": "Fe10O11F9", "space_group": "P1", "property": "orbital make-up of the electronic states", "method": {"name": "r²SCAN+U (U = 2.5 eV on Fe), with Löwdin's projections of the states", "program": "our DFT code", "known_error": "In our tests on eleven compounds of Cr to Ni, VASP's U, which acts on other orbitals than our DFT code's, gave the d states 1 to 9 points more of the valence edge, in one made the lowest empty state another band's, and moved the d states' centre up by up to 0.4 eV and the anion's p down by up to 0.6 in the five where those were compared, while another choice of orbitals often changes a share by 10 to 60% of itself."}, "notes": ["Our DFT code projects the states on free atoms' orbitals, made orthogonal by Löwdin's method, and our own script averages over energy, so counts and shares are approximate.", "A shell's centre is the mean energy of the middle 80% of its filled states, over all its element's atoms, and its marks are the means around their 10% and 90% points. Its count includes its share of the bonds, so a formally empty shell has one too.", "What a shell has below the lowest energy that is counted, as in the 2s bands of N, O and F, is left out, so its count can be short.", "Energies are from the valence-band top, and states are counted down to −12 eV. A shell may have gaps between its marks, so its centre is a mean and needn't be a level. Weight in a distant band can pull a mark far out, and the centre too.", "The U lowers the filled states of the shell that it acts on and raises the empty ones, so these figures depend on its size.", "The shares of the highest filled and the lowest empty state are means over any states that are degenerate with them. Those within 0.3 eV can differ, since a flatter band nearby can outweigh that state.", "The rest of the states lies in shells that aren't named, such as most elements' outer s, or in no orbital, as between the atoms. Most metals' empty p shells aren't projected on, so their neighbours' counts and shares take in part of that weight.", "The remaining notes are on the crystal's structure and ground state.", "In our tests on oxides, the gap in r²SCAN with a U missed measured ones by 0.5 eV on average, and was about as often too wide as too narrow.", "r²SCAN+U can choose the wrong magnetic order, or give one to a crystal that really has none."], "caution": "The crystal's structure or ground state is in some doubt; see the notes after the results.", "structure": {"cell": {"a": 4.642, "b": 4.653, "c": 15.126, "alpha": 89.63, "beta": 89.67, "gamma": 88.81}, "sites": [["Fe", "1a", 0, 0, 0], ["Fe", "1a", 0.0057, 0.0061, 0.7986], ["Fe", "1a", 0.4124, 0.5063, 0.8994], ["Fe", "1a", 0.4261, 0.4872, 0.6971], ["Fe", "1a", 0.4251, 0.4839, 0.1018], ["Fe", "1a", 0.4402, 0.4703, 0.3063], ["Fe", "1a", 0.5075, 0.5393, 0.4942], ["Fe", "1a", 0.9292, 0.0511, 0.5988], ["Fe", "1a", 0.9351, 0.0553, 0.1999], ["Fe", "1a", 0.9696, 1.0057, 0.3991], ["O", "1a", 0.1379, 0.1902, 0.3032], ["O", "1a", 0.1431, 0.2011, 0.1006], ["O", "1a", 0.1479, 0.2051, 0.6968], ["O", "1a", 0.1555, 0.1983, 0.8994], ["O", "1a", 0.2672, 0.6971, 0.7968], ["O", "1a", 0.2653, 0.6948, 0.0018], ["O", "1a", 0.2636, 0.7201, 0.4017], ["O", "1a", 0.6308, 0.3211, 0.2014], ["O", "1a", 0.65, 0.344, 0.5978], ["O", "1a", 0.6721, 0.3098, 0.401], ["O", "1a", 0.7848, 0.8389, 0.4968], ["F", "1a", 0.1689, 0.2303, 0.5016], ["F", "1a", 0.2297, 0.7055, 0.2018], ["F", "1a", 0.257, 0.7299, 0.5975], ["F", "1a", 0.6576, 0.2987, 0.7994], ["F", "1a", 0.6551, 0.2956, 0.9991], ["F", "1a", 0.7448, 0.8081, 0.2976], ["F", "1a", 0.7477, 0.8091, 0.1006], ["F", "1a", 0.7526, 0.8174, 0.699], ["F", "1a", 0.7627, 0.7991, 0.8994]], "relaxed_in": "r²SCAN+U (U = 2.5 eV on Fe)", "starting_structure": "a calculated one from the Materials Project"}, "values": {"filled_shells": {"Fe 3d": {"electrons_per_atom": 5.6, "centre_eV": -5.74, "lower_mark_eV": -7.3, "upper_mark_eV": -1.8}, "O 2p": {"electrons_per_atom": 5.1, "centre_eV": -2.61, "lower_mark_eV": -6.1, "upper_mark_eV": -0.6}, "F 2p": {"electrons_per_atom": 5.7, "centre_eV": -4.47, "lower_mark_eV": -6.7, "upper_mark_eV": -2.6}}, "shares_within_0.3_eV_of_the_valence_band_top_percent": {"O 2p": 68, "Fe 3d": 23, "F 2p": 5, "the rest": 3}, "shares_within_0.3_eV_of_the_conduction_band_bottom_percent": {"O 2p": 59, "Fe 3d": 34, "F 2p": 2, "the rest": 5}, "shares_of_the_highest_filled_state_percent": {"O 2p": 69, "Fe 3d": 24, "F 2p": 5, "the rest": 3}, "shares_of_the_lowest_empty_state_percent": {"O 2p": 59, "Fe 3d": 34, "F 2p": 1, "the rest": 6}}, "ground_state": {"method": "r²SCAN+U", "program": "our DFT code", "energy_above_hull_meV_per_atom": 38, "magnetic_order": "antiferromagnetic"}, "notes_on_the_results": {"notes": ["The remaining notes are on the crystal's structure and ground state.", "The electrons with a U may settle in several states, and this is the lowest that a search found in this cell."]}, "run_times": {"this_property": ["Our DFT code, r²SCAN+U single point with density of states (60 atoms, 147 k-points, 432-point k-mesh for the density of states, spin-polarised): 57 min on 32 vCPUs (Intel Xeon)."]}}